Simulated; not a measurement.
{"material": "amorphous Mo₆₃Si₃₇", "nominal_atomic_percent": {"Mo": 63.0, "Si": 37.0}, "how_its_cells_were_made": "The learned potential PET-MAD-S 1.6 cooled 6 melts of about 100 atoms (starting temperature 2300 to 2600 K) at 26 to 29 K/ps, with its pressure corrected to DFT's, to 45% of their starting temperature, and then to 300 K in a few ps. VASP, in r²SCAN at one k-point, without spin, then relaxed each glass's atoms and volume at 0 K. So fast a quench leaves more disorder than a real glass has, and the composition may really crystallise or unmix.", "cell": "Number 1 of 6. One cell's values scatter about the glass's.", "atoms_in_the_cell": {"Mo": 63, "Si": 37}, "structure": {"method": "A learned potential's quench, relaxed in r²SCAN by VASP.", "cubic_cell_side_angstrom": 11.38, "positions_angstrom": {"Mo": [[10.86, 3.34, 2.77], [9.98, 5.14, 10.23], [2.01, 1.02, 6.11], [0.84, 10.05, 8.02], [5.75, 9.07, 9.53], [0.44, 1.1, 10.22], [6.44, 1.16, 2.61], [1.8, 9.72, 5.12], [9.37, 9.62, 8.05], [8.42, 5.48, 3.81], [0.47, 7.01, 5.03], [6.43, 10.5, 7.05], [4.59, 3.03, 1.12], [9.52, 0.76, 3.09], [6.56, 2.33, 8.15], [7.23, 8.3, 5.22], [0.21, 6.84, 7.91], [1.14, 10.51, 0.83], [3.83, 9.53, 0.29], [2.71, 8.11, 9.22], [3.53, 10.13, 7.44], [5.43, 4.55, 10.27], [3.85, 7.39, 1.84], [8.23, 3.8, 6.16], [0.59, 5.6, 0.95], [10.3, 1.98, 5.57], [3.92, 0.6, 1.97], [5.14, 7.41, 7.33], [3.39, 3.26, 7.19], [10.82, 4.69, 5.29], [3.14, 5.63, 8.6], [7.63, 5.27, 8.25], [9.2, 2.37, 0.29], [6.22, 3.88, 3.77], [0.78, 3.63, 8.17], [11.16, 7.98, 10.49], [1.99, 3.06, 1.89], [8.05, 0.17, 9.64], [7.28, 6.58, 10.5], [1.82, 5.15, 3.48], [4.05, 5.16, 5.57], [8.33, 9.04, 10.75], [5.26, 9.46, 2.85], [5.25, 6.86, 4.11], [3.22, 5.41, 0.42], [3.82, 2.54, 4.09], [2.51, 1.2, 8.59], [9.27, 7.07, 1.19], [4.94, 0.03, 9.42], [9.45, 2.63, 8.71], [4.2, 11.36, 4.65], [9.09, 6.78, 6.36], [9.01, 10.48, 5.19], [6.16, 5.7, 1.45], [0.76, 8.07, 2.45], [6.1, 10.68, 0.43], [6.35, 1.7, 11.09], [1.3, 0.72, 3.42], [2.62, 7.6, 6.59], [7.98, 9.73, 2.43], [2.4, 3.52, 10.33], [7.26, 1.42, 5.27], [9.63, 8.08, 3.86]], "Si": [[7.29, 7.44, 2.81], [1.13, 5.8, 9.97], [6.69, 5.75, 5.82], [4.62, 9.01, 5.42], [10.81, 8.82, 6.2], [0.05, 3.37, 11.3], [11.34, 1.19, 7.81], [11.07, 10.15, 3.57], [4.7, 6.98, 10.41], [8.6, 0.72, 7.24], [8.59, 2.93, 3.75], [7.13, 3.42, 1.43], [11.33, 1.28, 1.34], [2.36, 10.49, 9.91], [2.68, 9.92, 2.75], [8.39, 0.13, 0.81], [2.75, 7.6, 4.06], [6.68, 10.66, 4.42], [1.93, 7.81, 0.25], [10.75, 5.92, 3.01], [5.59, 3.14, 5.99], [5.31, 4.82, 7.82], [7.41, 8.16, 7.87], [4.14, 4.86, 2.83], [6.25, 8.22, 0.72], [7.77, 3.73, 10.19], [9.3, 4.66, 1.26], [10.51, 10.42, 10.2], [4.65, 1.03, 6.92], [10.23, 9.38, 1.22], [1.3, 2.99, 4.69], [9.29, 7.21, 9.03], [4.45, 2.42, 9.59], [11.27, 11.14, 5.86], [10.03, 4.82, 7.69], [1.7, 5.17, 6.37], [2.91, 1.15, 11.21]]}}, "density": {"method": "The volume that VASP's r²SCAN gave after the learned potential's quench.", "known_error": "Against 31 measured amorphous metals it was 3% high on average, and its root-mean-square error in a change was 9%.", "g_per_cm3": 7.98}, "resistivity": {"method": "Calculated by the Kubo–Greenwood formula, in r²SCAN without spin, by our plane-wave PAW DFT code, at 500 eV on a shifted 3×3×3 mesh. The formula's delta function is broadened to a half-width of 0.1 eV at 1/e of its height. The conductivity is averaged over the axes. The structure is VASP's relaxed one, with no thermal motion, so the temperature enters only by the Fermi function. Spin–orbit coupling, localisation beyond the cell, and a real sample's impurities, voids and surfaces are left out.", "known_error": "It narrowly missed our bar on 93 measured amorphous metals with under 40% of Mn, Fe and Co. It was about 10% low on average, and the root-mean-square error of the logarithm was 26% (32% among films), against 53% for one constant. By a split made afterwards, the 71 that are based on transition metals give 21% against 28%, with 83% of clearly different pairs in the right order, where our bar is 85%. All ten that measure over 300 µΩ cm came out at 0.4 to 0.7 of that. Only one of the 93 held nitrogen, and none was a boride or phosphide of an early transition metal.", "at_300_k_microohm_cm": 178.0, "at_other_broadenings_microohm_cm": {"0.05 eV": 182.0, "0.2 eV": 173.0, "0.4 eV": 161.0}, "notes_on_the_results": {"cautions": ["Among the checked alloys that were calculated at 100 to 200 µΩ cm, one constant did as well as this method (22%), so a small difference from another such alloy may not be real."]}}, "density_of_states": {"method": "Our sums over the same levels, in r²SCAN without spin, by our plane-wave PAW DFT code, each broadened by exp(−x²/s²) with s = 0.15 eV, and counting both spins.", "known_error": "It wasn't checked against measurements. A measured Sommerfeld coefficient is larger than the bare one, by the electrons' coupling to vibrations and spins.", "at_the_fermi_level_per_ev_and_atom": 0.59}, "run_times": ["r²SCAN ground state and Kubo–Greenwood sums in our DFT code (100 atoms): 173 s on 16 vCPUs (AMD EPYC)."]}